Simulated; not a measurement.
{"formula": "Y4Se2S", "space_group": "R-3m", "property": "optical response and colour of a metal", "method": {"name": "r²SCAN+rVV10", "program": "dft", "known_error": "In our tests on 21 metals, its reflectance near 633 nm missed the measured one by 4 percentage points in the median, but by 19 to 28 in copper, TiN and AuAl₂, and in an earlier test by 38 in VN."}, "notes": ["The spectrum is that of independent particles, without local fields or spin–orbit coupling. The free electrons' damping isn't calculated, but taken as 0.1 eV. The transitions between bands are smeared by 0.1 eV, and their lifetimes, which would smooth peaks and dips, are left out.", "A reflectance is a flat surface's at normal incidence, and the colour is that of its mirror reflection in daylight. They and ε are means over polarisations. The film is free-standing and has that mean ε, and the sunlight is AM1.5G. The sphere is far smaller than the wavelength, and a value for a range is a mean over photon energy.", "These are the figures of the magnetic order that is given, and can change much with that order. The plasma energy and colour can be far off if the moments are false.", "The lowest plasmon is taken as the first energy at which ε₁ rises through zero with an ε₂ under 2, or under 5 if that zero is sharp. The strongest peak of energy loss can lie far higher. Over 8 eV ε₁ often grazes zero, so the plasmon can be many eV wide, and another zero could have counted. Its energy hasn't been tested against measurement.", "The remaining notes are on the crystal's structure and ground state.", "r²SCAN+rVV10 can give a metal moments that are too large, or that the real one lacks, and can choose the wrong order."], "caution": "The crystal's structure or ground state is in some doubt; see the notes after the results.", "values": {"unscreened_plasma_energy_of_free_electrons_eV": 3.12, "least_unscreened_plasma_energy_over_polarisations_eV": 2.68, "polarisation_of_plasmon_and_onset": "across c", "lowest_plasmon_eV": 12.35, "interband_onset_eV": null, "reflectance_percent": {"450 nm": 32, "550 nm": 39, "633 nm": 50, "650 nm": 51}, "permittivity_at_633_nm": {"ε1": -3.2, "ε2": 7.4}, "interband_ε2": {"0.5 eV": 73, "0.75 eV": 32, "1 eV": 23, "1.25 eV": 17, "1.5 eV": 10, "2 eV": 7.0, "3 eV": 3.6, "5 eV": 5.7}, "plasmonic_quality_−ε1/ε2_at_633_nm": 0.44, "colour_CIELAB": {"L*": 70, "a*": 6, "b*": 11, "C*": 13}, "sunlight_absorbed_by_an_opaque_piece_percent": 47, "daylight_through_a_10_nm_film_percent": 54, "width_of_hyperbolic_range_eV": 0.0, "absorption_of_a_small_sphere_in_water_um2_per_um3": {"400 to 700 nm": 36, "700 to 1350 nm": 10}, "mean_interband_ε2_from_800_to_2500_nm": 28}, "structure": {"cell": {"a": 3.899, "c": 39.4}, "sites": [["Y", "6c", 0, 0, 0.1314], ["Y", "6c", 0, 0, 0.2938], ["Se", "6c", 0, 0, 0.418], ["S", "3a", 0, 0, 0]], "relaxed_in": "r²SCAN+rVV10", "starting_structure": "a calculated one from the Alexandria database"}, "ground_state": {"method": "r²SCAN+rVV10", "program": "dft", "energy_above_hull_meV_per_atom": 7, "magnetic_order": "ferromagnetic", "kind_of_order_is_decided_in_this_method": false}, "notes_on_the_results": {"notes": ["The free electrons' plasma energy is 3.12 eV (3.3 across c and 2.7 along c). The plasmon is given for light polarised across c, where the crystal conducts best. That polarisation's ε₁ first rises through zero at 2.94 eV, but with an ε₂ of 4.0 that is too damped to count as a plasmon. With such a loss a zero counts only if its width is under a fifth of its energy, and this one's width is 1.62 eV. The lowest zero that is sharp, or has little loss, is the plasmon at 12.35 eV.", "Up to 8 eV, the mean ε₂ of the transitions between bands has a local peak of 6.9 at 5.8 eV. For light polarised across c, the ε₂ of the transitions between bands is already over 1 at 0.3 eV, the lowest energy that is looked at, so no onset is given. A clear window, in which it stays under 1 just above the plasmon, is looked for only where the plasmon lies under 5 eV.", "At 633 nm, by axis, ε is −2.4 + 7.9i across c and −5.0 + 6.3i along c. Depending on the polarisation, it reflects 46% across c and 57% along c, a contrast of 11 points.", "Between 0.5 and 5 eV, a small sphere of it in water absorbs with its most prominent peak at 2.84 eV, where its cross-section for each volume is 43 μm² per μm³ and ε is −0.32 + 4.6i for the polarisation that absorbs most. The sphere's plasmon needs ε₁ near −3.5 and a small ε₂.", "From 0.32 eV to 0.44 eV, ε₁ is negative for one polarisation and positive for another, and that is the widest of several such stretches. But to count as hyperbolic it has to be larger in size than ε₂ in both, and no such range is 0.05 eV wide. Within that stretch it comes nearest at 0.38 eV, where ε is −43 + 90i across c and 3.1 + 94i along c.", "The remaining notes are on the crystal's structure and ground state.", "The magnetic order is undecided, since the lowest states are too close to rank with confidence."]}, "run_times": {"this_property": ["r²SCAN+rVV10 single point with independent-particle optics (7 atoms, 722 k-points, 361-point k-mesh for the optics, 111 bands, k·p interpolation between the k-points, spin-polarised): 38 s on 16 vCPUs (AMD EPYC)."]}}